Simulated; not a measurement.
{"title": "On amorphous AlF₃, one Al atom takes 2 Br in exchange for the surface's halide", "sort": "ligand exchange", "process": "A model of a step in thermal atomic layer etching. Materials and reagents are varied systematically, so this pair needn't be a known or workable etch.", "surface": "amorphous AlF₃. The reacting atom is one of the top Al atoms, chosen for its low coordination. It starts with 5 F as neighbours, of which 1 F is terminal.", "notation": "Each energy is that of its equation's right side less the left, so it's negative where energy is released. What isn't in square brackets is a gas.", "series": [{"series": "On fluorides and fluorinated surfaces, a metal atom takes 2 Br in exchange for the surface's halide", "what_changes": "the surface", "here": "amorphous AlF₃"}, {"series": "On surfaces of AlF₃, a metal atom takes 2 Br in exchange for the surface's halide", "what_changes": "the face or the site", "here": "amorphous AlF₃"}, {"series": "On amorphous AlF₃, one Al atom takes 2 of an anionic ligand in exchange for the surface's halide", "what_changes": "the ligand", "here": "Br"}, {"series": "On amorphous AlF₃, one Al atom takes one Br after another", "what_changes": "their number", "here": 2}], "method": {"slab": "The slab is the lowest of 16 melts that were quenched within about 25 ps by the learned potential PET-MAD with D3(BJ). Both its sides were relaxed in r²SCAN+rVV10 before its lowest atoms were held. For this record DFT relaxed all but the 46 held atoms of the slab's 104 (Al₂₆F₇₈), in a periodic cell of 11.80 by 11.80 Å at 90° (1.39 nm²) that is 30 Å high.", "dft": "Plane-wave PAW DFT in our DFT code, with a cutoff of 570 eV (around which the plane waves fade out), the Γ point alone, Gaussian smearing of 0.02 eV and a dipole correction. Each gas is one molecule in a box, at the same cutoff. Structures were converged on r²SCAN+rVV10's own forces, to 0.03 eV/Å unless a doubt says otherwise, by our optimiser, in which a learned potential only chooses the next point. Each energy is then a single point with a search for lower electronic states, magnetic ones included. The values in HSE06-D3(BJ), rev-vdW-DF2, RPBE and ωB97M-V are such single points on r²SCAN+rVV10's structures, and not those methods' own minima or saddles. RPBE has no dispersion term, so can put a state that dispersion binds, as it does a large adsorbed molecule, far too high.", "search": "Each changed surface was searched with the potential PET-MAD-S 1.6, learned from r²SCAN without spin, with D3(BJ) added, in 144 to 576 relaxations from random starts, short hot dynamics, ligands placed anew and hops of anions. Only forms in which every ligand is whole and bonded to the reacting atom, and no other metal atom has moved by over 1.6 Å, were counted. Those counts include a deeper search, from new starts and with more moves of anions, for the surface with 2 Br on its Al atom and 2 F fewer and the surface without its Al atom and 3 F. The vacancy was also searched without the limit on moves, which gained 0.1 eV at most. Molecules' shapes and spins were searched with the learned potential OrbMol-v2. DFT relaxed the lowest one or few of each, and its own lowest is given. A lower form may exist."}, "known_errors": ["This sort missed our check against the temperatures at which chlorosilanes and TiCl₄ begin to etch fluoride powders, which tests only an order. Over 17 cases, the energy of an atom's whole removal from one flat face in r²SCAN+rVV10 put 28 of 38 like pairs (74%) in the measured order, where the mark was 75% and chance gives 50%. Those cases rest on seven slabs, and no other ligand or sort of surface was tested.", "A search with twice the effort and another seed led DFT to a form of one of the changed surfaces over 0.1 eV lower in 11 of 46 repeated cases (by up to 1.33 eV). Those repeats were made without any deeper search. On halides, slabs with 1.5 to 2.1 times the atoms changed 12 cases' energies by 0.076 eV on average (2.1% of their mean size), and by at most 0.22. VASP, on the same structures and where it found the same total moments, changed 26 cases' energies by 0.035 eV on average (1.3% of their mean size), and by at most 0.18. A finer k-mesh changed 24 cases' energies by 0.007 eV on average (0.2% of their mean size), and by at most 0.08.", "With two or more ligands on the atom, one search alone can miss a far lower form. ", "Molecules and crystals passed our check of the changes between like cases, against measured or tabulated enthalpies, which include the vibrations that these energies lack. r²SCAN+rVV10's mean errors, with their shares of the enthalpies' mean size, were 0.17 eV (5%) for 19 sublimations of halides, 0.10 eV (9%) for 13 gaseous dimers and adducts, 0.31 eV (33%) for 9 gas reactions that each exchange two to four F for Cl (half of it from InF₃ alone) and 0.33 eV (35%) for 4 reactions that form gaseous acetylacetonates. In the first two groups its values mostly lie above the enthalpies. On r²SCAN+rVV10's structures the four shares were 4, 8, 50 and 52% in HSE06-D3(BJ); 11, 10, 39 and 46% in rev-vdW-DF2; 43, 42, 41 and 53% in RPBE; 4, 5, 35 and 24% in ωB97M-V.", "Energies are electronic ones, extrapolated to no smearing, with no zero-point, thermal or entropy terms and no spin–orbit coupling. They hold for this slab and coverage, and the slab's size wasn't varied for this case.", "These are differences between minima. No barrier was calculated, nor any decomposition of the ligands, and each gas is the one written molecule, though some would condense or form larger ones."], "doubts": ["An amorphous surface has many unlike sites, and this is one site of one small model."], "values": [{"quantity": "energy to take up the last ligand from its acid", "definition": "[the surface with 1 Br on its Al atom and 1 F fewer] + HBr → [the surface with 2 Br on its Al atom and 2 F fewer] + HF", "eV": {"r²SCAN+rVV10": 0.53, "HSE06-D3(BJ)": 0.31, "rev-vdW-DF2": 0.48, "RPBE": 0.55, "ωB97M-V": 0.47}, "agreement": "The 4 methods with dispersion agree on the sign, and span 0.22 eV, or 42% of r²SCAN+rVV10's value. RPBE, without dispersion, has the same sign as r²SCAN+rVV10."}, {"quantity": "energy for the atom to leave with its ligands", "definition": "[the surface with 2 Br on its Al atom and 2 F fewer] → [the surface without its Al atom and 3 F] + AlFBr₂", "eV": {"r²SCAN+rVV10": 3.94, "HSE06-D3(BJ)": 3.65, "rev-vdW-DF2": 3.33, "RPBE": 1.9, "ωB97M-V": 3.84}, "agreement": "The 4 methods with dispersion agree on the sign, and span 0.61 eV, or 15% of r²SCAN+rVV10's value. RPBE, without dispersion, has the same sign as r²SCAN+rVV10."}, {"quantity": "energy for the atom to leave as its plain halide", "definition": "[the starting surface] → [the surface without its Al atom and 3 F] + AlF₃", "eV": {"r²SCAN+rVV10": 4.39, "HSE06-D3(BJ)": 3.93, "rev-vdW-DF2": 3.69, "RPBE": 2.43, "ωB97M-V": 4.2}, "agreement": "The 4 methods with dispersion agree on the sign, and span 0.70 eV, or 16% of r²SCAN+rVV10's value. RPBE, without dispersion, has the same sign as r²SCAN+rVV10."}, {"quantity": "energy of the whole removal from this site", "definition": "[the starting surface] + 2 HBr → [the surface without its Al atom and 3 F] + AlFBr₂ + 2 HF", "eV": {"r²SCAN+rVV10": 4.83, "HSE06-D3(BJ)": 4.2, "rev-vdW-DF2": 4.18, "RPBE": 2.82, "ωB97M-V": 4.63}, "agreement": "The 4 methods with dispersion agree on the sign, and span 0.65 eV, or 13% of r²SCAN+rVV10's value. RPBE, without dispersion, has the same sign as r²SCAN+rVV10."}, {"quantity": "dimerisation energy of the product", "definition": "2 AlFBr₂ → (AlFBr₂)₂", "eV": {"r²SCAN+rVV10": -2.03, "HSE06-D3(BJ)": -1.92, "rev-vdW-DF2": -1.73, "RPBE": -1.34, "ωB97M-V": -1.95}, "agreement": "The 4 methods with dispersion agree on the sign, and span 0.30 eV, or 15% of r²SCAN+rVV10's value. RPBE, without dispersion, has the same sign as r²SCAN+rVV10."}, {"quantity": "energy to take up the last ligand from another reagent", "definition": "[the surface with 1 Br on its Al atom and 1 F fewer] + SiBr₄ → [the surface with 2 Br on its Al atom and 2 F fewer] + SiFBr₃", "eV": {"r²SCAN+rVV10": -0.02, "HSE06-D3(BJ)": -0.09, "rev-vdW-DF2": 0.0, "RPBE": 0.09, "ωB97M-V": -0.07}, "agreement": "The 4 methods with dispersion span 0.09 eV."}, {"quantity": "energy of the whole removal from this site by that reagent", "definition": "[the starting surface] + 2 SiBr₄ → [the surface without its Al atom and 3 F] + AlFBr₂ + 2 SiFBr₃", "eV": {"r²SCAN+rVV10": 3.73, "HSE06-D3(BJ)": 3.39, "rev-vdW-DF2": 3.22, "RPBE": 1.9, "ωB97M-V": 3.56}, "agreement": "The 4 methods with dispersion agree on the sign, and span 0.51 eV, or 14% of r²SCAN+rVV10's value. RPBE, without dispersion, has the same sign as r²SCAN+rVV10."}], "states": {"about": "All of these are r²SCAN+rVV10's, unless a key names another method. An atom's number is its place in the cell, and a bonded neighbour is any atom within about 1.3 times the sum of the covalent radii. A slab's gap and edges are those of the whole thin slab at its k-points, surface states and underside included, so they aren't the material's own. Where a molecule has no bound empty level, its LUMO is a state of its box. The dipole is the whole cell's, and is positive where its positive end is on top. Numbers differ from state to state. Positions are those of the reacting atom, its ligands and their bonded neighbours, or of the atoms around a vacancy, with the vacuum along +z.", "each": [{"state": "the starting surface", "formula": "Al₂₆F₇₈", "bonded_neighbours_Å": {"Al17": "F99 1.64, F79 1.80, F37 1.80, F102 1.83, F95 1.86"}, "bonds_that_tie_it_to_the_surface_Å": {"Al17": [1.8, 1.8, 1.83, 1.86]}, "bader_charges_e": {"Al17": 2.64}, "gap_eV": {"r²SCAN+rVV10": 6.56, "HSE06-D3(BJ)": 7.94}, "band_edges_from_the_vacuum_eV": {"r²SCAN+rVV10": {"highest_filled": -9.36, "lowest_empty": -2.8}, "HSE06-D3(BJ)": {"highest_filled": -10.57, "lowest_empty": -2.63}}, "dipole_e_Å": 0.62, "positions_Å": "Al17 8.90 16.93 15.01; F37 7.12 16.92 14.73; F79 10.69 17.07 14.83; F95 8.91 18.77 14.82; F99 8.87 16.38 16.55; F102 8.98 15.66 13.69"}, {"state": "the surface with 1 Br on its Al atom and 1 F fewer", "formula": "Al₂₆BrF₇₇", "other_starts_relaxed_by_dft_lie_higher_by_eV": [0.2], "bonded_neighbours_Å": {"Al17": "F79 1.80, F37 1.81, F101 1.84, F95 1.86, Br104 2.24"}, "bonds_that_tie_it_to_the_surface_Å": {"Al17": [1.8, 1.81, 1.84, 1.86]}, "ligands'_bonds_to_metal_atoms_Å": ["Br: Br104–Al17 2.24"], "rise_from_its_starting_place_Å": 0.03, "bader_charges_e": {"Al17": 2.59, "Br104": -0.78}, "gap_eV": {"r²SCAN+rVV10": 5.07, "HSE06-D3(BJ)": 5.84}, "dipole_e_Å": 0.66}, {"state": "the surface with 2 Br on its Al atom and 2 F fewer", "formula": "Al₂₆Br₂F₇₆", "other_starts_relaxed_by_dft_lie_higher_by_eV": [0.36], "bonded_neighbours_Å": {"Al17": "F37 1.81, F79 1.82, F100 1.82, Br104 2.23, Br103 2.54"}, "bonds_that_tie_it_to_the_surface_Å": {"Al17": [1.81, 1.82, 1.82]}, "ligands'_bonds_to_metal_atoms_Å": ["Br: Br103–Al14 2.49, Br103–Al17 2.54", "Br: Br104–Al17 2.23"], "rise_from_its_starting_place_Å": 0.1, "bader_charges_e": {"Al17": 2.55, "Br103": -0.76, "Br104": -0.78, "sum over the ligands": -1.54}, "gap_eV": {"r²SCAN+rVV10": 5.21, "HSE06-D3(BJ)": 5.97}, "band_edges_from_the_vacuum_eV": {"r²SCAN+rVV10": {"highest_filled": -7.9, "lowest_empty": -2.69}, "HSE06-D3(BJ)": {"highest_filled": -8.48, "lowest_empty": -2.51}}, "dipole_e_Å": 0.71, "positions_Å": "Al14 8.87 19.73 13.21; Al17 8.87 16.62 15.11; F37 7.11 16.82 14.75; F79 10.64 16.90 14.81; F100 8.92 15.57 13.63; Br103 8.97 19.11 15.62; Br104 8.86 15.40 16.99"}, {"state": "HBr", "formula": "HBr", "bonded_neighbours_Å": {"H1": "Br2 1.42"}, "bader_charges_e": {"H1": 0.13, "Br2": -0.13}}, {"state": "HF", "formula": "HF", "bonded_neighbours_Å": {"H1": "F2 0.92"}, "bader_charges_e": {"H1": 0.72, "F2": -0.72}}, {"state": "the surface without its Al atom and 3 F", "formula": "Al₂₅F₇₅", "other_starts_relaxed_by_dft_lie_higher_by_eV": [0.28, 0.29, 0.43, 0.45, 0.72], "bonded_neighbours_Å": {"F36": "Al21 1.72, Al14 1.96", "F92": "Al14 1.66", "Al10": "F100 1.73, F44 1.73, F66 1.75, F70 1.76, F59 1.83", "Al14": "F92 1.66, F35 1.85, F45 1.86, F66 1.86, F89 1.87, F36 1.96", "Al21": "F26 1.71, F36 1.72, F37 1.75, F42 1.80, F75 1.82", "Al23": "F76 1.71, F97 1.73, F59 1.74, F96 1.76, F34 1.80", "F96": "Al23 1.76, Al16 1.88", "Al16": "F30 1.63, F87 1.76, F88 1.80, F81 1.87, F96 1.88"}, "gap_eV": {"r²SCAN+rVV10": 6.15, "HSE06-D3(BJ)": 7.52}, "dipole_e_Å": 0.1, "positions_Å": "Al10 11.56 5.80 13.32; Al14 8.76 7.96 13.40; Al16 12.35 1.02 14.53; Al21 5.82 6.28 13.56; Al23 10.15 2.70 12.50; F36 7.53 6.43 13.46; F92 8.89 7.92 15.05; F96 10.89 2.07 13.97"}, {"state": "AlFBr₂", "formula": "AlBr₂F", "bonded_neighbours_Å": {"Al1": "F2 1.63, Br4 2.22, Br3 2.22"}, "bader_charges_e": {"Al1": 2.44, "F2": -0.88, "Br3": -0.78, "Br4": -0.78}, "homo_lumo_gap_eV": {"r²SCAN+rVV10": 5.91, "HSE06-D3(BJ)": 6.46}, "positions_Å": "Al1 8.28 8.24 7.87; F2 8.94 8.61 6.42; Br3 7.07 6.40 8.06; Br4 8.64 9.60 9.58"}, {"state": "AlF₃", "formula": "AlF₃", "bonded_neighbours_Å": {"Al1": "F4 1.63, F3 1.63, F2 1.63"}, "bader_charges_e": {"Al1": 2.6, "F4": -0.87}}, {"state": "(AlFBr₂)₂", "formula": "Al₂Br₄F₂", "bonded_neighbours_Å": {"Al1": "F6 1.81, F2 1.81, Br3 2.22, Br4 2.22", "Al5": "F2 1.81, F6 1.81, Br7 2.22, Br8 2.22"}, "bader_charges_e": {"Al1": 2.48, "Al5": 2.48, "F6": -0.91, "Br8": -0.78}}, {"state": "SiBr₄", "formula": "SiBr₄", "bonded_neighbours_Å": {"Si1": "Br4 2.19, Br3 2.19, Br5 2.19, Br2 2.19"}, "bader_charges_e": {"Si1": 2.72, "Br5": -0.68}}, {"state": "SiFBr₃", "formula": "SiBr₃F", "bonded_neighbours_Å": {"Si1": "F2 1.58, Br3 2.18, Br4 2.18, Br5 2.18"}, "bader_charges_e": {"Si1": 2.94, "F2": -0.86, "Br5": -0.69}}]}, "run_times": ["r²SCAN+rVV10 relaxation in our DFT code, with the learned potential PET-MAD choosing the steps, 16 runs (100 to 104 atoms): 39 to 80 s each on 16 vCPUs (AMD EPYC, Intel Xeon).", "r²SCAN+rVV10 single point in our DFT code, with a search for lower electronic states, 16 runs (100 to 104 atoms): 46 to 218 s each on 16 vCPUs (AMD EPYC, Intel Xeon).", "search for low forms with the learned potential PET-MAD and D3(BJ), 5 runs (100 to 104 atoms): 925 to 2,904 s each on 16 vCPUs (AMD EPYC, Intel Xeon).", "search for low forms with the learned potential PET-MAD and D3(BJ), 4 runs (100 to 104 atoms): 1,318 to 2,254 s each on 32 vCPUs (AMD EPYC).", "rev-vdW-DF2 single point in our DFT code, with a search for lower electronic states, 5 runs (100 to 104 atoms): 31 to 82 s each on 16 vCPUs (AMD EPYC, Intel Xeon).", "RPBE single point in our DFT code, with a search for lower electronic states, 5 runs (100 to 104 atoms): 21 to 107 s each on 16 vCPUs (AMD EPYC, Intel Xeon).", "HSE06-D3(BJ) single point in our DFT code, with a search for lower electronic states, 2 runs (100 to 104 atoms): 11 s each on one H200.", "ωB97M-V single point in our DFT code, with a search for lower electronic states, 2 runs (100 to 104 atoms): 31 to 33 s each on one H200.", "HSE06-D3(BJ) single point in our DFT code, with a search for lower electronic states, 3 runs (100 to 104 atoms): 14 to 17 s each on one H100.", "ωB97M-V single point in our DFT code, with a search for lower electronic states, 3 runs (100 to 104 atoms): 26 to 36 s each on one H100.", "search for a molecule's low forms with the learned potential OrbMol-v2, 7 runs (2 to 7 atoms): 8 to 21 s each on 8 vCPUs (AMD EPYC, Intel Xeon).", "r²SCAN+rVV10 relaxation of a molecule in our DFT code, with the learned potential OrbMol-v2 choosing the steps, 7 runs (2 to 8 atoms): 12 to 32 s each on 16 vCPUs (AMD EPYC).", "r²SCAN+rVV10 single point of a molecule in our DFT code, with a search for lower electronic states, 6 runs (2 to 5 atoms): 29 to 55 s each on 8 vCPUs (AMD EPYC).", "rev-vdW-DF2 single point of a molecule in our DFT code, with a search for lower electronic states, 6 runs (2 to 5 atoms): 18 to 45 s each on 8 vCPUs (AMD EPYC).", "RPBE single point of a molecule in our DFT code, with a search for lower electronic states, 6 runs (2 to 5 atoms): 9 to 19 s each on 8 vCPUs (AMD EPYC).", "HSE06-D3(BJ) single point of a molecule in our DFT code, with a search for lower electronic states, 4 runs (2 to 4 atoms): 19 to 47 s each on 8 vCPUs (AMD EPYC).", "ωB97M-V single point of a molecule in our DFT code, with a search for lower electronic states, 4 runs (2 to 4 atoms): 59 to 135 s each on 8 vCPUs (AMD EPYC, Intel Xeon).", "r²SCAN+rVV10 single point of a molecule in our DFT code, with a search for lower electronic states (8 atoms): 63 s on 16 vCPUs (AMD EPYC).", "rev-vdW-DF2 single point of a molecule in our DFT code, with a search for lower electronic states (8 atoms): 29 s on 16 vCPUs (AMD EPYC).", "RPBE single point of a molecule in our DFT code, with a search for lower electronic states (8 atoms): 24 s on 16 vCPUs (AMD EPYC).", "HSE06-D3(BJ) single point of a molecule in our DFT code, with a search for lower electronic states, 3 runs (5 to 8 atoms): 8 to 11 s each on one H200.", "ωB97M-V single point of a molecule in our DFT code, with a search for lower electronic states, 2 runs (5 to 8 atoms): 14 to 17 s each on one H200.", "ωB97M-V single point of a molecule in our DFT code, with a search for lower electronic states (5 atoms): 17 s on one H100."]}